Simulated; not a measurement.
{"formula": "Th2AuSi3", "space_group": "P-6m2", "property": "optical response and colour of a metal", "method": {"name": "r²SCAN", "program": "dft", "known_error": "In our tests on 21 metals, its reflectance near 633 nm missed the measured one by 4 percentage points in the median, but by 19 to 28 in copper, TiN and AuAl₂, and in an earlier test by 38 in VN."}, "notes": ["The spectrum is that of independent particles, without local fields or spin–orbit coupling. The free electrons' damping isn't calculated, but taken as 0.1 eV. The transitions between bands are smeared by 0.1 eV, and their lifetimes, which would smooth peaks and dips, are left out.", "A reflectance is a flat surface's at normal incidence, and the colour is that of its mirror reflection in daylight. They and ε are means over polarisations. The film is free-standing and has that mean ε, and the sunlight is AM1.5G. The sphere is far smaller than the wavelength, and a value for a range is a mean over photon energy. The dip is the lowest clear local minimum from 390 to 750 nm, and its place is only rough.", "The lowest plasmon is taken as the first energy at which ε₁ rises through zero with an ε₂ under 2, or under 5 if that zero is sharp. The strongest peak of energy loss can lie far higher. Over 8 eV ε₁ often grazes zero, so the plasmon can be many eV wide, and another zero could have counted. Its energy hasn't been tested against measurement."], "values": {"unscreened_plasma_energy_of_free_electrons_eV": 4.26, "least_unscreened_plasma_energy_over_polarisations_eV": 2.33, "polarisation_of_plasmon_and_onset": "across c", "lowest_plasmon_eV": 15.09, "interband_onset_eV": null, "reflectance_percent": {"450 nm": 50, "550 nm": 56, "633 nm": 56, "650 nm": 56}, "permittivity_at_633_nm": {"ε1": 0.77, "ε2": 23}, "dip_in_reflectance": {"wavelength_nm": 460, "reflectance_percent": 50}, "interband_ε2": {"0.5 eV": 53, "0.75 eV": 38, "1 eV": 30, "1.25 eV": 32, "1.5 eV": 27, "2 eV": 23, "3 eV": 16, "5 eV": 10}, "colour_CIELAB": {"L*": 79, "a*": 0, "b*": 5, "C*": 5}, "sunlight_absorbed_by_an_opaque_piece_percent": 41, "daylight_through_a_10_nm_film_percent": 22, "width_of_hyperbolic_range_eV": 0.0, "absorption_of_a_small_sphere_in_water_um2_per_um3": {"400 to 700 nm": 15, "700 to 1350 nm": 4.5}, "mean_interband_ε2_from_800_to_2500_nm": 34}, "structure": {"cell": {"a": 4.233, "c": 8.232}, "sites": [["Th", "2g", 0, 0, 0.2622], ["Au", "1c", "1/3", "2/3", 0], ["Si", "1d", "1/3", "2/3", 0.5], ["Si", "1e", "2/3", "1/3", 0], ["Si", "1f", "2/3", "1/3", 0.5]], "relaxed_in": "r²SCAN", "starting_structure": "a guess, made by putting other elements into another crystal's structure, and relaxing or resizing it with learned potentials"}, "ground_state": {"method": "r²SCAN", "program": "dft", "energy_above_hull_meV_per_atom": 0, "magnetic_order": "none"}, "notes_on_the_results": {"notes": ["The free electrons' plasma energy is 4.26 eV (5.0 across c and 2.3 along c). The plasmon is given for light polarised across c, where the crystal conducts best. That polarisation's ε₁ first rises through zero at 2.55 eV, but with an ε₂ of 15 that is too damped to count as a plasmon. The lowest zero that is sharp, or has little loss, is the plasmon at 15.09 eV.", "Up to 8 eV, the mean ε₂ of the transitions between bands has a local peak of 11 at 6.0 eV. For light polarised across c, the ε₂ of the transitions between bands is already over 1 at 0.3 eV, the lowest energy that is looked at, so no onset is given. A clear window, in which it stays under 1 just above the plasmon, is looked for only where the plasmon lies under 5 eV.", "At 633 nm, by axis, ε is −2.3 + 20i across c and 6.9 + 29i along c.", "Between 0.5 and 5 eV, a small sphere of it in water absorbs with its most prominent peak at 4.24 eV, where its cross-section for each volume is 52 μm² per μm³ and ε is −1.2 + 7.4i for the polarisation that absorbs most. The sphere's plasmon needs ε₁ near −3.5 and a small ε₂.", "From 0.41 eV to 2.11 eV, ε₁ is negative for one polarisation and positive for another, and that is the widest of several such stretches. But to count as hyperbolic it has to be larger in size than ε₂ in both, and no such range is 0.05 eV wide. Within that stretch it comes nearest at 0.80 eV, where ε is −28 + 45i across c and 17 + 27i along c."]}, "run_times": {"this_property": ["r²SCAN single point with independent-particle optics (6 atoms, 600 k-points, 91 bands, k·p interpolation between the k-points): 30 s on 4 vCPUs (AMD EPYC)."]}}